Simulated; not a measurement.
{"film": "amorphous InGaZnO₄", "defect": "an oxygen vacancy", "method": "Plane-wave PAW DFT in VASP 6.6.1, with the potentials In_d, Ga_d_GW, Zn, O and H, at 450 eV, in a periodic amorphous cell of about 72 metal atoms, made self-consistent at the one k-point (¼, ¼, ¼). Each run begins with a rough one in PBEsol, which in a charged cell gives a BRMIX warning, as it starts from neutral atoms. Every run is a single point at a structure that r²SCAN relaxed in our DFT code, in a cell that a learned potential had quenched. A defect's structure is a minimum from a search about one site. It needn't be the lowest there, nor its charge the stable one. The cell has one defect for about 100 O, and a uniform background cancels any charge. Its O are matched to the perfect film's by the least movement, which also names any vacant site, and a distance from the defect is from the nearest of that site and its H. r²SCAN and LAK are meta-GGAs, and HSE06 is a screened hybrid. A hyperfine coupling, as ESR or ENDOR sees it, is between the cell's one unpaired electron and a nucleus, with the atoms at rest, scalar relativity and no spin–orbit coupling. It has an isotropic (Fermi contact) part and a dipolar one, and its principal values include both. The core's polarisation is included for O, and left out for the metals. The nuclear g-factors are 5.586 for ¹H, −0.758 for ¹⁷O, 1.231 for ¹¹⁵In, 1.344 for ⁶⁹Ga and 0.350 for ⁶⁷Zn, from PySCF's table. An atom's spin is that within its own sphere, so the atoms' spins add up to less than one, and H's small sphere holds only about 37% of a neutral H atom's. The spread is the share of the atoms over which the spin lies, by the participation ratio of their spins' sizes. The pattern's standard deviation is that in field of all the ESR lines together, resolved splittings included, from the couplings of all the cell's In, Ga and H, taken as those isotopes, over all directions, at a g of 2 and in a much greater field. It isn't one line's width, and where one nucleus gives most of it, ESR may see separate lines. In, Ga and Zn count as bonded to O within 2.65, 2.35 and 2.5 Å, and to H within 2.45, 2.2 and 2.25, and H to O within 1.3.", "film's_making": "The film is modelled by 8 cubic, periodic and stoichiometric cells of 168 atoms, with no surface and no hydrogen of their own. A learned potential cooled each from a melt, at 10 K/ps from 1,900 to 700 K, at no pressure. r²SCAN relaxed the cells to zero pressure, though a cube keeps a shear stress of about 1 GPa, and aged them: it put a vacancy (neutral, and +2) or a proton at each O, or a hydride beside each metal atom, relaxed, undid that and relaxed again, and kept any form that was over 0.04 eV lower with no O–O or metal–metal bond. A wider search can still find lower ones. A sputtered or ALD film isn't made so, and its structure may differ.", "known_errors": "Such a form is almost never the stable one, and many sites have none. Of about 2,100, 99% lay over the mean of the two neighbouring charges in HSE06, and a neutral H atom by 1.7 to 3.2 eV. In eight small radicals in r²SCAN, each element's largest principal values were on average within 3% of those of PySCF with all electrons. In another, whose spin lies in a p orbital of O, r²SCAN's isotropic part there was 50% too large, and HSE06's 4%. At a Zn with spin in its d shell, the core's term that is left out can exceed the isotropic coupling. In six defects' cells in r²SCAN, four k-points moved the largest isotropic coupling by at most 3%, though in three the gap closed, so a larger cell, which wasn't tried, might not hold the electron so. LAK's and HSE06's values are at r²SCAN's structure, and would differ at their own. No second code has repeated a film.", "lab_check": "Against the largest principal values at ten nuclei, of interstitial Zn in ZnSe, H in CaF₂, muonium in MgO and the radicals ZnH, GaO and InO, HSE06's median miss was 5%, with eight within 30%, which passes our bars of 15% and three quarters. r²SCAN's was 5%, and LAK's 6%. But the only Ga and In among them, in GaO and InO, were 46 and 68% too small in HSE06, 30 and 44% in r²SCAN, and 10 and 12% in LAK. We found no measured coupling of a vacancy, or in a film.", "series": "Hyperfine couplings: oxygen vacancies in amorphous InGaZnO₄", "cell": {"name": "cell 3, site 145", "atoms_with_no_defect": "In24 Ga24 Zn24 O96", "side_Å": 12.92, "film's_density_g/cm³": 5.84}, "charge": "+1", "metals_about_the_vacant_site_in_the_perfect_film": "Ga2Zn", "atoms_within_4_Å_of_the_defect_or_described_below,_by_their_numbers_in_this_cell,_xyz_in_Å": "the vacant site: 0.00 0.00 0.00; Ga 44: -1.06 -1.95 0.62; O 134: -1.68 1.34 1.49; Zn 68: -0.63 2.54 0.43; O 158: 0.67 -2.52 1.27; O 83: 0.57 0.02 2.85; O 78: -2.71 -1.31 -0.24; Ga 32: 1.84 1.21 2.29; O 90: 2.50 0.47 -2.01; O 108: -1.85 -1.51 2.23; Ga 35: -1.33 0.17 2.98; O 163: -2.26 1.87 -1.52; O 106: 1.94 -2.29 -1.40; O 122: 1.06 2.74 1.64; O 132: -1.53 -1.40 -2.70; O 144: 3.16 0.73 1.07; O 104: -0.89 -3.24 -0.70; Zn 64: 0.24 -2.48 -2.43; O 80: 0.18 3.28 -1.24; Zn 66: -0.68 2.30 -2.69; In 11: -3.10 0.01 -1.96; Ga 29: 2.09 -3.17 0.18; Ga 45: 1.49 0.63 -3.56; Zn 48: 1.76 3.74 -2.18; In 17: 2.52 -1.46 -5.47", "electrons": "one more than O²⁻, OH⁻, H⁻ and H₂ need", "spin's_spread": {"r²SCAN": 0.048, "LAK": 0.048, "HSE06": 0.041}, "atom_with_the_most_spin_in_its_sphere": {"r²SCAN": "Ga 45", "LAK": "Ga 45", "HSE06": "Ga 45"}, "nuclei,_which_are_any_H_and_the_atoms_with_the_most_spin_or_contact_density": [{"nucleus": "⁶⁹Ga of atom 45", "neighbours": "O at 1.85, 1.86 and 1.87 Å; nearest metal Zn at 2.87 Å", "from_the_defect_Å": 3.91, "in_the_perfect_film": "O at 1.82, 1.84, 1.87 and 1.88 Å; nearest metal In at 2.98 Å", "moved_from_there_Å": 0.28, "spin_in_s,_p_and_d": {"r²SCAN": "0.069 0.097 0.006", "LAK": "0.071 0.095 0.005", "HSE06": "0.074 0.103 0.008"}, "isotropic_coupling_MHz": {"r²SCAN": 1293, "LAK": 1339, "HSE06": 1369}, "principal_values_MHz": {"r²SCAN": [1230, 1231, 1419], "LAK": [1272, 1273, 1472], "HSE06": [1302, 1303, 1503]}}, {"nucleus": "⁶⁷Zn of atom 66", "neighbours": "O at 1.95, 1.98 and 2.02 Å; nearest metal Ga at 2.79 Å", "from_the_defect_Å": 3.61, "in_the_perfect_film": "O at 1.87, 1.93, 2.04 and 2.14 Å; nearest metal Zn at 2.68 Å", "moved_from_there_Å": 0.91, "spin_in_s,_p_and_d": {"r²SCAN": "0.045 0.048 0.009", "LAK": "0.045 0.049 0.008", "HSE06": "0.048 0.050 0.008"}, "isotropic_coupling_MHz": {"r²SCAN": 201, "LAK": 193, "HSE06": 207}, "principal_values_MHz": {"r²SCAN": [190, 195, 219], "LAK": [182, 186, 212], "HSE06": [196, 200, 225]}}, {"nucleus": "¹⁷O of atom 80", "neighbours_(and_how_many_O_each_metal_has)": "Zn at 1.90 Å (4 O), Zn at 1.95 Å (3 O), Zn at 2.00 Å (4 O), Zn at 2.09 Å (5 O)", "from_the_defect_Å": 3.51, "in_the_perfect_film": "Ga at 1.84 Å (4 O), Zn at 1.87 Å (4 O), Zn at 1.92 Å (4 O)", "moved_from_there_Å": 2.18, "spin_in_s,_p_and_d": {"r²SCAN": "0.005 0.064 0.000", "LAK": "0.005 0.065 0.000", "HSE06": "0.005 0.060 0.000"}, "isotropic_coupling_MHz": {"r²SCAN": -40.9, "LAK": -43.6, "HSE06": -40.0}, "principal_values_MHz": {"r²SCAN": [-28.4, -28.6, -65.6], "LAK": [-31.7, -31.9, -67.0], "HSE06": [-28.0, -28.4, -63.6]}}, {"nucleus": "¹⁷O of atom 90", "neighbours_(and_how_many_O_each_metal_has)": "Ga at 1.85 Å (3 O), Ga at 1.89 Å (4 O), In at 2.13 Å (6 O)", "from_the_defect_Å": 3.24, "in_the_perfect_film": "Ga at 1.82 Å (4 O), Ga at 1.86 Å (4 O), In at 2.06 Å (6 O)", "moved_from_there_Å": 0.27, "spin_in_s,_p_and_d": {"r²SCAN": "0.005 0.053 0.000", "LAK": "0.006 0.056 0.000", "HSE06": "0.006 0.051 0.000"}, "isotropic_coupling_MHz": {"r²SCAN": -45.2, "LAK": -48.8, "HSE06": -45.3}, "principal_values_MHz": {"r²SCAN": [-34.5, -34.9, -66.2], "LAK": [-38.3, -38.6, -69.5], "HSE06": [-34.6, -35.2, -66.0]}}, {"nucleus": "⁶⁷Zn of atom 48", "neighbours": "O at 1.90, 1.90, 1.97 and 2.12 Å; nearest metal Zn at 2.78 Å", "from_the_defect_Å": 4.67, "in_the_perfect_film": "O at 1.92, 1.97, 1.97 and 2.07 Å; nearest metal In at 3.05 Å", "moved_from_there_Å": 0.17, "spin_in_s,_p_and_d": {"r²SCAN": "-0.003 -0.002 0.009", "LAK": "-0.004 -0.003 0.009", "HSE06": "-0.003 -0.002 0.007"}, "isotropic_coupling_MHz": {"r²SCAN": -13.7, "LAK": -15.1, "HSE06": -11.8}, "principal_values_MHz": {"r²SCAN": [-12.6, -13.1, -15.5], "LAK": [-14.0, -14.5, -16.8], "HSE06": [-10.9, -11.2, -13.2]}}, {"nucleus": "¹¹⁵In of atom 17", "neighbours": "O at 2.09, 2.12, 2.21, 2.22, 2.24 and 2.25 Å; nearest metal Zn at 2.97 Å", "from_the_defect_Å": 6.19, "in_the_perfect_film": "O at 2.10, 2.16, 2.17, 2.23, 2.24 and 2.35 Å; nearest metal Zn at 2.97 Å", "moved_from_there_Å": 0.07, "spin_in_s,_p_and_d": {"r²SCAN": "0.001 0.000 0.000", "LAK": "0.001 0.000 0.000", "HSE06": "0.001 0.000 0.000"}, "isotropic_coupling_MHz": {"r²SCAN": 33.9, "LAK": 27.6, "HSE06": 34.1}, "principal_values_MHz": {"r²SCAN": [33.3, 33.3, 35.2], "LAK": [26.9, 27.2, 28.7], "HSE06": [33.3, 33.4, 35.5]}}], "ESR_pattern's_standard_deviation_mT": {"whole": {"r²SCAN": 51.9, "LAK": 53.7, "HSE06": 55.0}, "without_the_nucleus_that_adds_most": {"r²SCAN": 4.2, "LAK": 3.5, "HSE06": 4.0}}, "run_times": ["r²SCAN single point with spin, and hyperfine couplings, in VASP (167 atoms): 2,674 s on 16 vCPUs (Intel Xeon).", "LAK single point with spin, and hyperfine couplings, in VASP (167 atoms): 1,464 s on 16 vCPUs (Intel Xeon).", "HSE06 single point with spin, and hyperfine couplings, in VASP (167 atoms): 4,238 s on 32 vCPUs (Intel Xeon)."]}